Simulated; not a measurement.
{"formula": "C12H12Cl2N2Pt", "space_group": "C2/c", "property": "refractive index and optical absorption", "method": {"name": "r²SCAN+rVV10 by independent particles, moved to HSE06's gap, without excitons, local fields, phonons or spin–orbit coupling", "program": "dft", "known_error": "In our tests on three crystals of molecules or rare-gas atoms the refractive index was 6 to 9% too high, partly because their relaxed cells are denser than the measured ones."}, "notes": ["If p, d or f levels of Pt form a band edge, spin–orbit coupling mixes them, which can brighten a weak or forbidden transition, though not one that parity forbids, and can shrink the spread between polarisations.", "If this gap lies between the filled and the empty d levels of Pt, excitations within that shell can absorb light far below it.", "The onsets rest on HSE06's gap, which is too narrow in such crystals, and leave out excitons, which lower a real edge and so take back much of that error, or reverse it. In our two tests, that gap lay 0.3 and 0.4 eV above the measured edge of absorption.", "Coordinates of k are in the reciprocal axes of the conventional cell.", "The remaining notes are on the crystal's structure and ground state.", "In a crystal of molecules, the gap in r²SCAN+rVV10 was typically 35 to 45% narrower than by G₀W₀ in our tests.", "With spin–orbit coupling a gap in r²SCAN+rVV10 is usually too narrow, so it needn't be nearer the real one than the gap without."], "caution": "Some of these results are doubtful; see the notes after them.", "structure": {"cell": {"a": 12.834, "b": 9.09, "c": 11.873, "beta": 120.31}, "sites": [["N", "8f", 0.0657, 0.0369, 0.377], ["H", "8f", 0.0402, 0.3325, 0.8525], ["H", "8f", 0.1576, 0.1588, 0.5444], ["H", "8f", 0.1607, 0.3105, 0.0908], ["H", "8f", 0.1576, 0.4863, 0.745], ["H", "8f", 0.2158, 0.0249, 0.7705], ["H", "8f", 0.2345, 0.3419, 0.7156], ["Pt", "4e", 0, 0.2049, 0.25], ["C", "8f", 0.0346, 0.0988, 0.8207], ["C", "8f", 0.0676, 0.2248, 0.8969], ["C", "8f", 0.1345, 0.0478, 0.5068], ["C", "8f", 0.1365, 0.2123, 0.0312], ["C", "8f", 0.1737, 0.0745, 0.0887], ["C", "8f", 0.2463, 0.445, 0.7677], ["Cl", "8f", 0.0775, 0.385, 0.4079]], "relaxed_in": "r²SCAN+rVV10", "starting_structure": "a measured one from the Crystallography Open Database"}, "values": {"refractive_index_at_long_wavelengths": 1.95, "electronic_permittivity": 3.82, "refractive_index_at_589_nm": 2.05, "refractive_index_at_589_nm_by_polarisation": {"at 3° from a": 1.65, "along b": 2.14, "nearly perpendicular to the ab plane": 2.31}, "birefringence_at_long_wavelengths": 0.534, "birefringence_at_589_nm": 0.654, "abbe_number": 11, "onset_of_direct_absorption_at_1_per_μm_eV": 3.32, "onset_above_band_gap_eV": 0.05, "onset_of_direct_absorption_at_10_per_μm_eV": 3.41, "direct_absorption_at_589_nm_per_μm": 0, "efficiency_of_an_ideal_solar_cell_0.5_μm_thick_by_direct_absorption_percent": 2.2}, "ground_state": {"method": "r²SCAN+rVV10", "program": "dft", "energy_above_hull_meV_per_atom": 192, "magnetic_order": "none"}, "notes_on_the_results": {"notes": ["Every transition is moved up by 0.87 eV, which makes the least direct gap 3.28 eV, as in HSE06. That is also its band gap, to within 0.02 eV.", "The transition across r²SCAN+rVV10's least direct gap, at a point near k = (0, 0.83, 0), is weak: its Kane energy 2|p|²/m is 0.03 eV, as a mean over polarisations. The first transition at that point whose mean Kane energy is 1 eV or more lies 0.72 eV higher.", "Some polarisation reaches 1 per μm at 3.30 eV, and at 3.42 eV all of them do, a spread of 0.12 eV. The first polarisation lies at 40° from c and the last at 12° from a, 88° apart.", "Up to 10 eV, the mean ε₂, smoothed by 0.1 eV, has peaks of 3.3 at 3.7 eV, 5.1 at 4.4 eV and 5.6 at 7.2 eV.", "Spin–orbit coupling, which is left out, narrows the least direct gap by 0.18 eV, and may move the onsets by as much."]}, "run_times": {"this_property": ["HSE06 single point with band energies (58 atoms, 18 k-points, bands at 6 k-points): 35 s on 32 vCPUs (Intel Xeon).", "r²SCAN+rVV10 single point with independent-particle optics (58 atoms, 32 k-points, 255 bands, k·p interpolation between the k-points): 79 s on 16 vCPUs (Intel Xeon).", "r²SCAN+rVV10 single point with independent-particle optics (58 atoms, 32 k-points, 1 k-point for the optics, 86 empty bands): 57 s on 16 vCPUs (Intel Xeon).", "Together these used 55 vCPU-minutes."]}}